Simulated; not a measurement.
{"formula": "Zr2Sb2S7", "space_group": "Imm2", "property": "effective masses", "method": {"name": "r²SCAN+rVV10 without spin–orbit coupling or phonons, as the bare bands' conductivity masses, averaged over each edge's carriers at 300 K", "program": "The DFT code and BoltzTraP2 26.3.1", "known_error": "In our tests against HSE06 with spin–orbit coupling, r²SCAN's mean masses were 8% off for the electrons of 12 semiconductors and 13% off for the holes of nine, which were mostly too light."}, "notes": ["A carrier's mass is the harmonic mean over directions.", "The distance to the next band is the least at one k-point, among the states within 0.1 eV of the edge.", "Coordinates of k are in the reciprocal axes of the conventional cell.", "The remaining notes are on the crystal's structure and ground state.", "Without spin–orbit coupling, a narrow gap in r²SCAN+rVV10 of a compound of Sb, Te, Hg or Tl can be too wide as well as too narrow."], "caution": "The crystal's structure or ground state is in some doubt; see the notes after the results.", "values": {"electron_mass_mₑ": 1.1, "electron_masses_by_direction_mₑ": {"along a": 0.45, "along b": 2.3, "along c": 7.8}, "electron_density_of_states_mass_mₑ": 2.0, "effective_density_of_conduction_states_at_300_K_per_cm3": 7e+19, "conduction_bottom_at": "Γ", "distance_to_the_next_conduction_band_eV": 0.69, "hole_mass_mₑ": 1.4, "hole_masses_by_direction_mₑ": {"along b": 0.69, "along a": 2.2, "along c": 3.4}, "hole_density_of_states_mass_mₑ": 2.4, "effective_density_of_valence_states_at_300_K_per_cm3": 9.5e+19, "valence_top_at": "zone-boundary point k = (0, 1, 0)", "distance_to_the_next_valence_band_eV": 0.06}, "structure": {"cell": {"a": 3.691, "b": 13.596, "c": 11.234}, "sites": [["Zr", "2a", 0, 0, 0], ["Zr", "2b", 0, 0.5, 0.2041], ["Sb", "4d", 0, 0.216, 0.4916], ["S", "2a", 0, 0, 0.5397], ["S", "4d", 0, 0.1119, 0.8238], ["S", "4d", 0, 0.3076, 0.1375], ["S", "4d", 0, 0.3884, 0.586]], "relaxed_in": "r²SCAN+rVV10", "starting_structure": "a calculated one from the Alexandria database"}, "ground_state": {"method": "r²SCAN+rVV10", "program": "dft", "energy_above_hull_meV_per_atom": 88, "magnetic_order": "none"}, "notes_on_the_results": {"notes": ["The remaining notes are on the crystal's structure and ground state.", "The crystal's relaxation moved far from the starting structure."]}, "run_times": {"this_property": ["r²SCAN+rVV10 single point with band energies, 6 runs (11 atoms, 40 k-points): from 7 s (bands at 44 k-points) to 25 s (bands at 254 k-points) on 16 vCPUs (AMD EPYC), summing to 1.8 min.", "BoltzTraP2, band interpolation and Boltzmann transport (11 atoms, 4 bands, 602 irreducible k-points): 20 s on 4 vCPUs (AMD EPYC).", "Together these used 30 vCPU-minutes."]}}